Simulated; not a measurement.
{"formula": "K4Mo2O6S2·3H2O", "space_group": "C2/c", "property": "orbital make-up of the electronic states", "method": {"name": "r²SCAN, with Löwdin's projections of the states", "program": "our DFT code", "known_error": "In our tests on 61 crystals, our DFT code and VASP agreed within 0.05 eV on a centre and 1 point on a share nine times in ten, but another choice of orbitals often changes a share by 10 to 60% of itself, and typically moves a centre by 0.1 eV, or by 0.3 for an early metal's d and 0.7 for a metal's p."}, "notes": ["Our DFT code projects the states on free atoms' orbitals, made orthogonal by Löwdin's method, and our own script averages over energy, so counts and shares are approximate.", "A shell's centre is the mean energy of the middle 80% of its filled states, over all its element's atoms, and its marks are the means around their 10% and 90% points. Its count includes its share of the bonds, so a formally empty shell has one too.", "What a shell has below the lowest energy that is counted, as in the 2s bands of N, O and F, is left out, so its count can be short.", "Energies are from the valence-band top, and states are counted down to −12 eV, or −17 for K 3p. A shell may have gaps between its marks, so its centre is a mean and needn't be a level. Weight in a distant band can pull a mark far out, and the centre too.", "The shares of the highest filled and the lowest empty state are means over any states that are degenerate with them. Those within 0.3 eV can differ, since a flatter band nearby can outweigh that state.", "The rest of the states lies in shells that aren't named, such as most elements' outer s, or in no orbital, as between the atoms. Most metals' empty p shells aren't projected on, so their neighbours' counts and shares take in part of that weight.", "The remaining notes are on the crystal's structure and ground state.", "In a wide-gap oxide of Ti, V, Nb, Ta, Mo or W, the gap in r²SCAN is typically 0 to 15% below the measured edge of absorption, by our tests."], "values": {"filled_shells": {"K 3p": {"electrons_per_atom": 6.0, "centre_eV": -11.57, "lower_mark_eV": -11.7, "upper_mark_eV": -11.5}, "Mo 4d": {"electrons_per_atom": 3.8, "centre_eV": -3.67, "lower_mark_eV": -5.0, "upper_mark_eV": -2.8}, "O 2p": {"electrons_per_atom": 4.9, "centre_eV": -2.64, "lower_mark_eV": -5.7, "upper_mark_eV": -1.1}, "H 1s": {"electrons_per_atom": 0.4, "centre_eV": -6.71, "lower_mark_eV": -7.2, "upper_mark_eV": -4.0}, "S 3p": {"electrons_per_atom": 4.8, "centre_eV": -0.61, "lower_mark_eV": -2.3, "upper_mark_eV": -0.1}}, "shares_within_0.3_eV_of_the_valence_band_top_percent": {"S 3p": 74, "O 2p": 20, "Mo 4d": 2, "the rest": 3}, "shares_within_0.3_eV_of_the_conduction_band_bottom_percent": {"Mo 4d": 53, "O 2p": 29, "S 3p": 9, "H 1s": 1, "the rest": 8}, "shares_of_the_highest_filled_state_percent": {"S 3p": 76, "O 2p": 20, "Mo 4d": 2, "the rest": 2}, "shares_of_the_lowest_empty_state_percent": {"Mo 4d": 53, "O 2p": 26, "S 3p": 8, "H 1s": 1, "the rest": 13}}, "structure": {"cell": {"a": 9.867, "b": 8.356, "c": 18.492, "beta": 99.34}, "sites": [["K", "8f", 0.0677, 0.1944, 0.0611], ["K", "8f", 0.2067, 0.0134, 0.7861], ["Mo", "8f", 0.0757, 0.3842, 0.8794], ["O", "4e", 0, 0.2097, 0.25], ["O", "8f", 0.0201, 0.4425, 0.1493], ["O", "8f", 0.1627, 0.4097, 0.9693], ["O", "8f", 0.1949, 0.1148, 0.4286], ["O", "8f", 0.1993, 0.3431, 0.8241], ["H", "8f", 0.0042, 0.2844, 0.2096], ["H", "8f", 0.2378, 0.304, 0.5789], ["H", "8f", 0.2455, 0.0446, 0.4659], ["S", "8f", 0.0647, 0.1728, 0.6235]], "relaxed_in": "r²SCAN", "starting_structure": "a calculated one from the Materials Project"}, "ground_state": {"method": "r²SCAN", "program": "our DFT code", "energy_above_hull_meV_per_atom": 0, "magnetic_order": "none"}, "notes_on_the_results": {"notes": ["The highest energy at which K 3p holds most of the states is −11.43 eV, and the next band begins 0.75 eV above that."]}, "run_times": {"this_property": ["Our DFT code, r²SCAN single point with density of states (46 atoms, 48 k-points, 243-point k-mesh for the density of states): 87 s on 16 vCPUs (AMD EPYC)."]}}